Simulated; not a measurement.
{"formula": "ScMg2Ag2", "space_group": "Cmmm", "property": "relaxed structure and formation energy", "method": {"name": "r²SCAN", "program": "dft", "known_error": "On alloys and other crystals with few anions or none in our tests, it missed measured formation enthalpies by 0.05 eV per atom and volumes by 1.5% on average. Its competing phases and elements may have used any of our builds. Put on one zero, their energies agreed within 0.13 meV per atom in nine of ten, but about one magnetic run in fifty ended in another state."}, "notes": ["A learned potential took the relaxation's first steps, and DFT finished it. No distortion of lower symmetry was looked for, except any that an order of spins or orbitals brings, so the crystal may be unstable against one.", "The hull is built from a list of measured and predicted phases of these elements, in the same method. Most of those were relaxed by a learned potential and then loosely by DFT, which in a few left the potential's cell as it was.", "In our tests the cohesive energies of 22 transition metals missed by 0.4 eV per atom on average, and a compound carries its elements' errors in proportion.", "The states at the Fermi level are averaged over about 0.1 eV.", "The formation energy is relative to hcp Sc (ferromagnetic in r²SCAN, unlike the real metal; the moments lower that metal by about 40 meV per Sc atom), hcp Mg and fcc Ag.", "Our list of phases has no other structure of this formula, so none was compared."], "values": {"formation_energy_eV_per_atom": -0.135, "energy_above_hull_meV_per_atom": 81, "cohesive_energy_eV_per_atom": 2.77, "band_gap_eV": 0.0, "states_at_fermi_level_per_eV_per_atom": 0.47, "unenhanced_sommerfeld_coefficient_mJ_per_K2_per_mol_of_atoms": 1.11, "density_g_per_cm3": 4.95, "volume_Å3_per_atom": 20.76, "magnetic_order": "none", "dimensions_of_bonding": 3, "is_polar": false, "nearest_neighbours_Å": {"Mg–Ag": 2.86, "Sc–Ag": 2.92}, "neighbours": {"Sc": "8 Ag at 2.92 Å, 4 Sc (2 at 3.29 and 2 at 3.36 Å) and 2 Mg at 3.37 Å", "Mg": "4 Ag at 2.86 Å, 6 Mg (2 at 3.14, 2 at 3.29 and 2 at 3.36 Å) and 1 Sc at 3.37 Å", "Ag": "4 Mg at 2.86 Å, 4 Sc at 2.92 Å and 4 Ag (2 at 3.29 and 2 at 3.36 Å)"}, "lowest_mixture_of_other_formulas": [{"formula": "ScMgAg2", "space_group": "Fm-3m", "share_of_atoms": 0.681, "formation_energy_eV_per_atom": -0.263, "structure_is_from": "the Materials Project"}, {"formula": "ScMg4Ag", "space_group": "Cmmm", "share_of_atoms": 0.179, "formation_energy_eV_per_atom": -0.112, "structure_is_by_analogy": true}, {"formula": "Mg26Ag7", "space_group": "Fm-3", "share_of_atoms": 0.14, "formation_energy_eV_per_atom": -0.117, "structure_is_from": "the Materials Project"}], "energy_above_that_mixture_meV_per_atom": 81}, "structure": {"cell": {"a": 3.356, "b": 18.799, "c": 3.29}, "sites": [["Sc", "2a", 0, 0, 0], ["Mg", "4i", 0, 0.1793, 0], ["Ag", "4j", 0, 0.4074, 0.5]], "relaxed_in": "r²SCAN", "before_relaxation": {"source": "a calculated one from the Alexandria database", "space_group": "Cmmm", "cell": {"a": 3.422, "b": 18.378, "c": 3.363}, "sites": [["Sc", "2a", 0, 0, 0], ["Mg", "4i", 0, 0.179, 0], ["Ag", "4j", 0, 0.4069, 0.5]]}}, "notes_on_the_results": {"notes": ["No lower state came from starting with parallel or opposed spins."]}, "run_times": {"relaxation_and_ground_state": ["The learned potential PET-MAD, first guess at the structure, which DFT may not use (5 atoms): 11 s on 4 vCPUs (Intel Xeon).", "r²SCAN single point, 10 runs: from 5 s (5 atoms, 324 k-points, light settings) to 22 s (10 atoms, 162 k-points, spin-polarised, light settings) on 4 vCPUs (AMD EPYC), summing to 2.0 min.", "r²SCAN single point, 2 runs (10 atoms, spin-polarised, light settings): 5 s (168 k-points) and 8 s (162 k-points) on 16 vCPUs (AMD EPYC).", "r²SCAN relaxation (5 atoms, 495 k-points, 5 steps): 18 s on 4 vCPUs (AMD EPYC).", "r²SCAN relaxation (5 atoms, 810 k-points, 5 steps): 9 s on 16 vCPUs (AMD EPYC).", "r²SCAN single point with band energies (5 atoms, 480 k-points, bands at 345 k-points): 20 s on 4 vCPUs (AMD EPYC).", "Together these used 17 vCPU-minutes."]}}